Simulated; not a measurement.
{"formula": "PbMgCdF6", "space_group": "P-31c", "property": "electric field gradients and quadrupole couplings", "method": {"name": "r²SCAN", "program": "dft", "known_error": "In our tests on 74 crystals, 83 quadrupole couplings of various elements lay typically 10% from the measured ones, and within 25% four times in five, though small ones can be far off."}, "notes": ["The gradients are for atoms at rest. Vzz is the tensor's principal value of largest size. A coupling is the size of eQVzz/h, for the isotope's tabulated quadrupole moment Q (Stone, IAEA, INDC(NDS)-0833, 2021).", "Spin–orbit coupling is left out, which can move the gradients at and beside Pb. In our tests it moved some heavy elements' by next to nothing, and Bi's in Bi₂Se₃ by over half.", "We haven't compared a gradient at Pb with measurement, so the known error doesn't cover it.", "The remaining notes are on the crystal's structure and ground state.", "Without spin–orbit coupling, the gap in r²SCAN of a halide of Tl or Pb is typically about 10% too narrow.", "With spin–orbit coupling a gap in r²SCAN is usually too narrow, so it needn't be nearer the real one than the gap without."], "structure": {"cell": {"a": 5.595, "c": 10.156}, "sites": [["Pb", "2b", 0, 0, 0], ["Mg", "2c", "1/3", "2/3", 0.25], ["Cd", "2d", "2/3", "1/3", 0.25], ["F", "12i", 0.0317, 0.3758, 0.1411]], "relaxed_in": "r²SCAN", "starting_structure": "a calculated one from the Alexandria database"}, "values": {"sites": {"Pb": {"Vzz_1e21_V_per_m2": -1.19, "asymmetry": 0.0}, "Mg": {"Vzz_1e21_V_per_m2": 0.23, "asymmetry": 0.0, "Vzz_axis": "along c", "isotope": "25Mg", "quadrupole_coupling_size_MHz": 1.08, "highest_NQR_line_MHz": 0.325}, "Cd": {"Vzz_1e21_V_per_m2": 5.65, "asymmetry": 0.0}, "F": {"Vzz_1e21_V_per_m2": -4.95, "asymmetry": 0.46}}}, "ground_state": {"method": "r²SCAN", "program": "dft", "energy_above_hull_meV_per_atom": 51, "magnetic_order": "none"}, "run_times": {"this_property": ["r²SCAN single point with electric field gradients (18 atoms, 196 k-points): 19 s on 4 vCPUs (Intel Xeon)."]}}